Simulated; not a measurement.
{"material": "amorphous Si₁O₀.₄₄N₁.₀₄ on Ga₂AsP", "family": "amorphous insulators on silicon, germanium and other cubic channels", "design": {"channel": "Ga2AsP", "host": "Si", "guest": "Si", "share": 0.4, "nitrogen": 0.7}, "what": "one periodic stack of amorphous Si₁O₀.₄₄N₁.₀₄ and Ga₂AsP(001), with two interfaces", "formula": "Ga48As20N72O30P20Si63", "method": "A stack is periodic, with two abrupt interfaces on Ga₂AsP(001), and has no native oxide, interlayer, hydrogen or fixed charge. Both of the channel's faces end in Ga. The insulator has just enough extra anions to take the electrons of the faces' cut bonds. The channel is an unstrained, ordered cell of eight atoms, and not a random alloy. The insulator was melted and quenched between the faces by the learned potential PET-MAD, with every mass set to 25 u, under restraints that keep the channel whole, its back bonds free of anions, the anions apart and the film unpolarised. Then r²SCAN relaxed it for up to about eight steps at one k-point, with the channel's inner planes held, and lined up the two sides by the potentials at their atoms. The insulator's edges are medians over 5 cells of the glass alone, which PET-MAD quenched and r²SCAN relaxed. They are from PBE0 with 1/ε∞ of exact exchange, in one snapshot of PET-MAD's zero-point and 300 K vibrations. The channel's edges are HSE06's at r²SCAN's lattice, with the valence edge raised as spin–orbit coupling raises r²SCAN's. The code is our DFT code, but for the channel's lattice and spin–orbit shift and the glass's ε∞, which are VASP's.", "check_against_measurements": {"summary": "This method failed its check, against internal photoemission from one group on 12 channels and photoemission from seven groups on silicon. Between channels, a change in the insulator's conduction edge over the channel's valence edge was 0.68 eV off (root mean square), where 0.5 was allowed and predicting no change gives 0.70. A change of insulator was 0.69 eV off for electrons, against 0.64, and 0.87 for holes, against 0.92. Without silica, both were about twice as far off as predicting no change. Against internal photoemission, the conduction edges of insulators other than silica lay 0.5 eV too low on silicon, on average, and 0.5 eV too high on germanium. Barriers for holes were 0.7 eV too high on average, and Al₂O₃'s and HfO₂'s on silicon 0.9 to 2.3 eV too high. Nine of the alloy channels weren't compared, SiGe among them. The channel's gap, which the barrier for electrons subtracts, is unchecked, as are the density, the permittivity and the bonds.", "properties": {}}, "caveats": ["The potential feels no long-range field, and it sets where the ions near the interface end up, and so the interface's dipole. Melting eight pairs again in r²SCAN moved their mean barriers by up to 0.7 eV, and the standard errors leave that out.", "A stack has a gap if r²SCAN gives it over 0.3 eV at its one k-point. The others are averaged in, and the mean is unsound if they are the majority.", "By our own rule, a cell is partly crystallised if its cations' strongest Bragg peak is over half a perfect crystal's. Glassy ones have 0.15 to 0.4 of it, and some lie between.", "The hybrid's gaps of these glasses can miss those of real films by about 2 eV either way. Silica's is 9.9 eV against a measured 8.9 (Afanas'ev and Stesmans, 2000)."], "this_stack": {"electron_barrier_ev": 2.282, "hole_barrier_ev": 1.691, "r2scan_gap_at_one_k_point_ev": 1.536}, "mean_of_all_stacks": {"electron_barrier_ev": 2.354, "hole_barrier_ev": 1.619, "percent_with_a_gap": 60.0}, "partly_crystallised": false, "strongest_bragg_peak_of_the_cations": 0.186, "mean_atom_of_the_channel_faces": {"bonds_to_insulator_anions": 1.812, "bonds_to_insulator_cations": 0.125, "bonds_along_the_face": 0.0, "share_with_under_four_bonds": 0.312}, "largest_force_left_ev_angstrom": 0.1, "quench_ps": 13.8, "structure_from_learned_potential": {"lattice_angstrom": [[11.115, 0.0, 0.0], [0.0, 11.115, 0.0], [0.0, 0.0, 32.307]], "sites_fractional": [["Ga", 0.9827, 0.9991, 0.4384], ["Ga", 0.2755, 0.2715, 0.443], ["Ga", 0.9813, 0.472, 0.4396], ["Ga", 0.204, 0.7175, 0.4288], ["Ga", 0.5152, 0.0018, 0.4156], ["Ga", 0.7587, 0.2639, 0.4222], ["Ga", 0.4712, 0.4658, 0.4212], ["Ga", 0.7776, 0.7369, 0.4471], ["P", 0.1307, 0.3737, 0.3938], ["As", 0.3704, 0.1362, 0.3885], ["P", 0.1254, 0.8843, 0.3922], ["As", 0.3707, 0.6321, 0.3888], ["P", 0.6225, 0.3749, 0.383], ["As", 0.8857, 0.1256, 0.3851], ["P", 0.6451, 0.8702, 0.3852], ["As", 0.8723, 0.6163, 0.3921], ["Ga", 0.0156, 0.2549, 0.3453], ["Ga", 0.2477, 0.002, 0.3455], ["Ga", 0.0014, 0.7502, 0.3475], ["Ga", 0.24, 0.499, 0.3458], ["Ga", 0.5007, 0.2452, 0.3421], ["Ga", 0.7479, 0.0024, 0.3425], ["Ga", 0.5111, 0.7581, 0.344], ["Ga", 0.7483, 0.5046, 0.3437], ["P", 0.125, 0.125, 0.301], ["As", 0.375, 0.375, 0.301], ["P", 0.125, 0.625, 0.301], ["As", 0.375, 0.875, 0.301], ["P", 0.625, 0.125, 0.301], ["As", 0.875, 0.375, 0.301], ["P", 0.625, 0.625, 0.301], ["As", 0.875, 0.875, 0.301], ["Ga", 0.0044, 0.0, 0.258], ["Ga", 0.2456, 0.25, 0.258], ["Ga", 0.0044, 0.5, 0.258], ["Ga", 0.2456, 0.75, 0.258], ["Ga", 0.5044, 0.0, 0.258], ["Ga", 0.7456, 0.25, 0.258], ["Ga", 0.5044, 0.5, 0.258], ["Ga", 0.7456, 0.75, 0.258], ["P", 0.125, 0.375, 0.215], ["As", 0.375, 0.125, 0.215], ["P", 0.125, 0.875, 0.215], ["As", 0.375, 0.625, 0.215], ["P", 0.625, 0.375, 0.215], ["As", 0.875, 0.125, 0.215], ["P", 0.625, 0.875, 0.215], ["As", 0.875, 0.625, 0.215], ["Ga", 0.0044, 0.25, 0.172], ["Ga", 0.2456, 0.0, 0.172], ["Ga", 0.0044, 0.75, 0.172], ["Ga", 0.2456, 0.5, 0.172], ["Ga", 0.5044, 0.25, 0.172], ["Ga", 0.7456, 0.0, 0.172], ["Ga", 0.5044, 0.75, 0.172], ["Ga", 0.7456, 0.5, 0.172], ["P", 0.125, 0.125, 0.129], ["As", 0.375, 0.375, 0.129], ["P", 0.125, 0.625, 0.129], ["As", 0.375, 0.875, 0.129], ["P", 0.625, 0.125, 0.129], ["As", 0.875, 0.375, 0.129], ["P", 0.625, 0.625, 0.129], ["As", 0.875, 0.875, 0.129], ["Ga", 0.0092, 0.991, 0.0877], ["Ga", 0.2478, 0.248, 0.0861], ["Ga", 0.0091, 0.4961, 0.0847], ["Ga", 0.2549, 0.7446, 0.0839], ["Ga", 0.4976, 0.0029, 0.0855], ["Ga", 0.7478, 0.2518, 0.0864], ["Ga", 0.5022, 0.5016, 0.0851], ["Ga", 0.7492, 0.7523, 0.0853], ["P", 0.128, 0.3659, 0.0425], ["As", 0.376, 0.1312, 0.04], ["P", 0.1354, 0.8805, 0.0433], ["As", 0.3766, 0.6138, 0.0376], ["P", 0.6327, 0.3816, 0.042], ["As", 0.8691, 0.1084, 0.0466], ["P", 0.6205, 0.8755, 0.0435], ["As", 0.8883, 0.6325, 0.0405], ["Ga", 0.0014, 0.2253, 0.006], ["Ga", 0.2226, 0.0282, 0.9973], ["Ga", 0.0376, 0.746, 0.9986], ["Ga", 0.2637, 0.463, 0.991], ["Ga", 0.5096, 0.2621, 0.9982], ["Ga", 0.6994, 0.0381, 0.0062], ["Ga", 0.5249, 0.733, 0.9986], ["Ga", 0.7261, 0.5393, 0.004], ["O", 0.3348, 0.0181, 0.607], ["N", 0.771, 0.1559, 0.7027], ["Si", 0.6289, 0.197, 0.6349], ["O", 0.2551, 0.4907, 0.5157], ["Si", 0.3146, 0.0903, 0.8796], ["Si", 0.8454, 0.2312, 0.5823], ["N", 0.8997, 0.9776, 0.579], ["Si", 0.3996, 0.3158, 0.9207], ["Si", 0.0036, 0.6351, 0.6461], ["O", 0.8672, 0.6652, 0.4918], ["O", 0.2736, 0.6229, 0.6389], ["N", 0.1583, 0.3992, 0.9462], ["N", 0.7711, 0.2275, 0.8967], ["N", 0.651, 0.5695, 0.8006], ["Si", 0.8439, 0.5179, 0.8775], ["Si", 0.0744, 0.9286, 0.7507], ["Si", 0.384, 0.1217, 0.7258], ["Si", 0.6457, 0.0862, 0.7135], ["Si", 0.7558, 0.2802, 0.8418], ["N", 0.9335, 0.3039, 0.6101], ["N", 0.106, 0.1298, 0.9662], ["Si", 0.8381, 0.2726, 0.7268], ["Si", 0.9906, 0.1533, 0.7989], ["Si", 0.8544, 0.3897, 0.508], ["Si", 0.5453, 0.6963, 0.8019], ["Si", 0.6997, 0.7013, 0.9223], ["Si", 0.3095, 0.7605, 0.6283], ["Si", 0.5949, 0.9199, 0.4998], ["Si", 0.5236, 0.8754, 0.7281], ["N", 0.517, 0.2287, 0.9004], ["Si", 0.6339, 0.1492, 0.9174], ["Si", 0.1551, 0.2552, 0.933], ["N", 0.7165, 0.3459, 0.752], ["N", 0.3566, 0.1835, 0.8362], ["N", 0.6178, 0.3248, 0.6673], ["Si", 0.996, 0.3651, 0.6518], ["N", 0.8282, 0.8914, 0.6607], ["Si", 0.8102, 0.5461, 0.8037], ["O", 0.8283, 0.7744, 0.9169], ["N", 0.5287, 0.1746, 0.7287], ["N", 0.0875, 0.9985, 0.6348], ["O", 0.2508, 0.8725, 0.8281], ["O", 0.6731, 0.4639, 0.6069], ["N", 0.3237, 0.3784, 0.6223], ["Si", 0.0012, 0.9813, 0.5359], ["Si", 0.0906, 0.7516, 0.5705], ["N", 0.7046, 0.009, 0.5245], ["Si", 0.04, 0.6688, 0.8503], ["Si", 0.3507, 0.3795, 0.7449], ["N", 0.0354, 0.8312, 0.5283], ["Si", 0.4261, 0.096, 0.6356], ["Si", 0.1979, 0.9727, 0.5962], ["Si", 0.3982, 0.4659, 0.5062], ["N", 0.6005, 0.6489, 0.5568], ["Si", 0.8679, 0.8017, 0.705], ["N", 0.164, 0.034, 0.8781], ["O", 0.2888, 0.8412, 0.6695], ["Si", 0.1359, 0.1019, 0.6724], ["N", 0.9195, 0.4521, 0.9178], ["N", 0.9213, 0.0032, 0.9028], ["O", 0.8734, 0.5431, 0.7594], ["Si", 0.635, 0.6898, 0.7104], ["N", 0.9298, 0.6636, 0.6902], ["Si", 0.8159, 0.0793, 0.874], ["N", 0.4041, 0.6534, 0.8241], ["N", 0.7049, 0.5585, 0.692], ["Si", 0.1176, 0.5421, 0.5117], ["Si", 0.2606, 0.3038, 0.6641], ["O", 0.4525, 0.8272, 0.9616], ["O", 0.8793, 0.2814, 0.9723], ["O", 0.832, 0.3786, 0.4566], ["Si", 0.2935, 0.5485, 0.8156], ["N", 0.2899, 0.2061, 0.9157], ["N", 0.1809, 0.6384, 0.8289], ["O", 0.271, 0.9607, 0.9499], ["O", 0.5149, 0.0051, 0.4705], ["N", 0.141, 0.0468, 0.5527], ["N", 0.6553, 0.6544, 0.9702], ["N", 0.0002, 0.4481, 0.5003], ["N", 0.0513, 0.0072, 0.7976], ["Si", 0.6149, 0.4192, 0.7851], ["Si", 0.2558, 0.8953, 0.7157], ["N", 0.0249, 0.2295, 0.9033], ["Si", 0.5677, 0.9065, 0.8719], ["Si", 0.7991, 0.115, 0.5003], ["N", 0.8542, 0.1553, 0.8288], ["N", 0.3996, 0.3779, 0.4626], ["Si", 0.4056, 0.3149, 0.5828], ["N", 0.1742, 0.8161, 0.7486], ["Si", 0.7421, 0.9976, 0.5752], ["Si", 0.95, 0.8486, 0.9065], ["N", 0.1928, 0.1711, 0.4775], ["N", 0.0274, 0.8223, 0.8592], ["N", 0.9386, 0.0468, 0.4934], ["N", 0.9008, 0.3874, 0.6956], ["Si", 0.9503, 0.9112, 0.6254], ["N", 0.4106, 0.3746, 0.9681], ["Si", 0.1524, 0.7151, 0.9287], ["O", 0.6034, 0.7944, 0.9023], ["N", 0.8998, 0.6182, 0.8398], ["Si", 0.0535, 0.0789, 0.9138], ["N", 0.4819, 0.419, 0.5502], ["N", 0.5016, 0.839, 0.5323], ["N", 0.1079, 0.654, 0.4712], ["N", 0.425, 0.9657, 0.8873], ["N", 0.5827, 0.0526, 0.6594], ["Si", 0.2544, 0.2526, 0.8025], ["N", 0.6399, 0.7827, 0.4756], ["N", 0.998, 0.7599, 0.6143], ["N", 0.3251, 0.1521, 0.6733], ["N", 0.4942, 0.2035, 0.6063], ["O", 0.6336, 0.9663, 0.7417], ["Si", 0.8986, 0.2979, 0.9237], ["N", 0.1351, 0.6156, 0.9719], ["O", 0.721, 0.1516, 0.4606], ["N", 0.5298, 0.7321, 0.7502], ["N", 0.0757, 0.6157, 0.8978], ["O", 0.7563, 0.7527, 0.7319], ["O", 0.0993, 0.6146, 0.555], ["Si", 0.5514, 0.7855, 0.5789], ["Si", 0.2157, 0.1572, 0.5263], ["Si", 0.3562, 0.5062, 0.654], ["N", 0.5012, 0.4111, 0.7485], ["O", 0.4679, 0.5933, 0.49], ["N", 0.2991, 0.4201, 0.6974], ["Si", 0.5525, 0.7033, 0.5094], ["O", 0.7365, 0.4602, 0.5289], ["N", 0.3054, 0.2286, 0.7531], ["Si", 0.2882, 0.7444, 0.8483], ["Si", 0.6197, 0.4788, 0.655], ["O", 0.4008, 0.3955, 0.8752], ["Si", 0.3638, 0.8746, 0.9272], ["N", 0.4939, 0.5546, 0.6586], ["N", 0.1143, 0.2544, 0.6653], ["Si", 0.8539, 0.5326, 0.7089], ["O", 0.9469, 0.2184, 0.7567], ["N", 0.2836, 0.7566, 0.9025], ["N", 0.6047, 0.3105, 0.8256], ["N", 0.2874, 0.414, 0.7939], ["O", 0.9303, 0.8366, 0.4497], ["O", 0.3081, 0.2363, 0.5538], ["Si", 0.6695, 0.905, 0.6509], ["O", 0.5714, 0.8273, 0.8273], ["N", 0.0498, 0.5011, 0.6385], ["O", 0.1126, 0.2327, 0.8129], ["N", 0.6569, 0.8873, 0.5986], ["O", 0.9415, 0.8933, 0.7336], ["Si", 0.0609, 0.5109, 0.9349], ["N", 0.8181, 0.4174, 0.837], ["N", 0.5852, 0.8149, 0.6815], ["N", 0.6195, 0.1374, 0.9693], ["N", 0.7337, 0.1406, 0.6006], ["Si", 0.4759, 0.28, 0.8526], ["Si", 0.9848, 0.7474, 0.4868], ["Si", 0.625, 0.497, 0.5609], ["N", 0.6696, 0.0273, 0.8817], ["N", 0.0522, 0.8258, 0.9447], ["Si", 0.5935, 0.3115, 0.72], ["N", 0.1534, 0.0243, 0.7162], ["O", 0.4454, 0.7735, 0.612], ["N", 0.3943, 0.9642, 0.7289], ["Si", 0.1198, 0.9355, 0.8393], ["N", 0.218, 0.8205, 0.589], ["N", 0.8354, 0.2442, 0.5298], ["O", 0.7205, 0.5791, 0.8948]]}, "structure_after_r2scan": {"lattice_angstrom": [[11.115, 0.0, 0.0], [0.0, 11.115, 0.0], [0.0, 0.0, 32.307]], "sites_fractional": [["Ga", 0.9809, 0.996, 0.4382], ["Ga", 0.2715, 0.2657, 0.4421], ["Ga", 0.9774, 0.4697, 0.4395], ["Ga", 0.2015, 0.7168, 0.4295], ["Ga", 0.5162, 0.0026, 0.4157], ["Ga", 0.7546, 0.2611, 0.4215], ["Ga", 0.4691, 0.4661, 0.4224], ["Ga", 0.7718, 0.7361, 0.4457], ["P", 0.1283, 0.3734, 0.3941], ["As", 0.3705, 0.1347, 0.388], ["P", 0.1235, 0.8831, 0.3921], ["As", 0.369, 0.6318, 0.3893], ["P", 0.62, 0.3756, 0.3831], ["As", 0.8857, 0.1253, 0.385], ["P", 0.6461, 0.8709, 0.3852], ["As", 0.8703, 0.6134, 0.3919], ["Ga", 0.0152, 0.2549, 0.3453], ["Ga", 0.2467, 0.0005, 0.3455], ["Ga", 0.0003, 0.7481, 0.3477], ["Ga", 0.2388, 0.4982, 0.346], ["Ga", 0.5005, 0.2453, 0.3421], ["Ga", 0.7487, 0.0035, 0.3425], ["Ga", 0.5108, 0.7576, 0.3444], ["Ga", 0.7468, 0.5031, 0.3434], ["P", 0.125, 0.125, 0.301], ["As", 0.375, 0.375, 0.301], ["P", 0.125, 0.625, 0.301], ["As", 0.375, 0.875, 0.301], ["P", 0.625, 0.125, 0.301], ["As", 0.875, 0.375, 0.301], ["P", 0.625, 0.625, 0.301], ["As", 0.875, 0.875, 0.301], ["Ga", 0.0044, 0.0, 0.258], ["Ga", 0.2456, 0.25, 0.258], ["Ga", 0.0044, 0.5, 0.258], ["Ga", 0.2456, 0.75, 0.258], ["Ga", 0.5044, 0.0, 0.258], ["Ga", 0.7456, 0.25, 0.258], ["Ga", 0.5044, 0.5, 0.258], ["Ga", 0.7456, 0.75, 0.258], ["P", 0.125, 0.375, 0.215], ["As", 0.375, 0.125, 0.215], ["P", 0.125, 0.875, 0.215], ["As", 0.375, 0.625, 0.215], ["P", 0.625, 0.375, 0.215], ["As", 0.875, 0.125, 0.215], ["P", 0.625, 0.875, 0.215], ["As", 0.875, 0.625, 0.215], ["Ga", 0.0044, 0.25, 0.172], ["Ga", 0.2456, 0.0, 0.172], ["Ga", 0.0044, 0.75, 0.172], ["Ga", 0.2456, 0.5, 0.172], ["Ga", 0.5044, 0.25, 0.172], ["Ga", 0.7456, 0.0, 0.172], ["Ga", 0.5044, 0.75, 0.172], ["Ga", 0.7456, 0.5, 0.172], ["P", 0.125, 0.125, 0.129], ["As", 0.375, 0.375, 0.129], ["P", 0.125, 0.625, 0.129], ["As", 0.375, 0.875, 0.129], ["P", 0.625, 0.125, 0.129], ["As", 0.875, 0.375, 0.129], ["P", 0.625, 0.625, 0.129], ["As", 0.875, 0.875, 0.129], ["Ga", 0.0075, 0.9926, 0.0876], ["Ga", 0.2466, 0.248, 0.0859], ["Ga", 0.0075, 0.4978, 0.0847], ["Ga", 0.2533, 0.7451, 0.0837], ["Ga", 0.497, 0.0034, 0.0853], ["Ga", 0.7462, 0.2522, 0.0862], ["Ga", 0.5013, 0.5022, 0.0849], ["Ga", 0.7472, 0.7529, 0.0851], ["P", 0.1242, 0.3659, 0.0425], ["As", 0.3723, 0.129, 0.0395], ["P", 0.1323, 0.8801, 0.0432], ["As", 0.3723, 0.6126, 0.0374], ["P", 0.6295, 0.3809, 0.0418], ["As", 0.8653, 0.1074, 0.0462], ["P", 0.6168, 0.8743, 0.043], ["As", 0.8845, 0.6323, 0.0401], ["Ga", 0.9952, 0.2272, 0.0057], ["Ga", 0.2163, 0.0275, 0.9967], ["Ga", 0.0327, 0.7463, 0.9985], ["Ga", 0.2577, 0.462, 0.9908], ["Ga", 0.5044, 0.262, 0.9982], ["Ga", 0.6948, 0.0373, 0.006], ["Ga", 0.5177, 0.7331, 0.9981], ["Ga", 0.7208, 0.5393, 0.0036], ["O", 0.3256, 0.0132, 0.6065], ["N", 0.7584, 0.1524, 0.7041], ["Si", 0.6177, 0.1935, 0.6339], ["O", 0.25, 0.4871, 0.5144], ["Si", 0.304, 0.0911, 0.8796], ["Si", 0.8331, 0.2281, 0.5813], ["N", 0.8898, 0.9718, 0.5781], ["Si", 0.3918, 0.3154, 0.9208], ["Si", 0.9916, 0.6307, 0.6451], ["O", 0.8603, 0.662, 0.4903], ["O", 0.2628, 0.6182, 0.6374], ["N", 0.1492, 0.3995, 0.9467], ["N", 0.762, 0.2276, 0.897], ["N", 0.6388, 0.5681, 0.8], ["Si", 0.8347, 0.5187, 0.8772], ["Si", 0.0638, 0.9272, 0.75], ["Si", 0.3706, 0.1192, 0.725], ["Si", 0.6323, 0.083, 0.7128], ["Si", 0.7454, 0.2806, 0.8414], ["N", 0.9193, 0.3004, 0.61], ["N", 0.0979, 0.1298, 0.9663], ["Si", 0.8262, 0.2703, 0.7265], ["Si", 0.9799, 0.1534, 0.7983], ["Si", 0.8477, 0.3856, 0.5074], ["Si", 0.5337, 0.6952, 0.8012], ["Si", 0.6911, 0.7024, 0.9225], ["Si", 0.2991, 0.7558, 0.6274], ["Si", 0.586, 0.9147, 0.4992], ["Si", 0.5111, 0.8727, 0.7269], ["N", 0.5083, 0.2272, 0.9006], ["Si", 0.6248, 0.1482, 0.9176], ["Si", 0.1462, 0.2557, 0.9332], ["N", 0.704, 0.3434, 0.7516], ["N", 0.3452, 0.1851, 0.836], ["N", 0.6088, 0.3213, 0.6667], ["Si", 0.9835, 0.3617, 0.6512], ["N", 0.8186, 0.8872, 0.6599], ["Si", 0.7981, 0.546, 0.8034], ["O", 0.8188, 0.7768, 0.9173], ["N", 0.5147, 0.1722, 0.7271], ["N", 0.079, 0.9947, 0.6337], ["O", 0.2399, 0.8746, 0.8272], ["O", 0.6658, 0.4581, 0.6061], ["N", 0.3113, 0.374, 0.6204], ["Si", 0.9911, 0.9766, 0.5351], ["Si", 0.0821, 0.7469, 0.5698], ["N", 0.6949, 0.0053, 0.5235], ["Si", 0.0281, 0.6711, 0.8497], ["Si", 0.3382, 0.377, 0.7435], ["N", 0.0269, 0.8264, 0.5277], ["Si", 0.4149, 0.0927, 0.635], ["Si", 0.1888, 0.9687, 0.5952], ["Si", 0.3926, 0.4594, 0.5052], ["N", 0.592, 0.6433, 0.5564], ["Si", 0.858, 0.7989, 0.7042], ["N", 0.1532, 0.0353, 0.8777], ["O", 0.2787, 0.8339, 0.6693], ["Si", 0.1289, 0.0991, 0.6711], ["N", 0.9118, 0.4534, 0.9174], ["N", 0.911, 0.005, 0.9033], ["O", 0.8602, 0.5405, 0.759], ["Si", 0.626, 0.6884, 0.7099], ["N", 0.9189, 0.6602, 0.6895], ["Si", 0.8063, 0.0812, 0.8741], ["N", 0.39, 0.6546, 0.8218], ["N", 0.6928, 0.5565, 0.6914], ["Si", 0.1122, 0.538, 0.5112], ["Si", 0.2473, 0.3018, 0.6624], ["O", 0.4385, 0.825, 0.9619], ["O", 0.8715, 0.2843, 0.9726], ["O", 0.8267, 0.3756, 0.456], ["Si", 0.2775, 0.5518, 0.8122], ["N", 0.2807, 0.2067, 0.9159], ["N", 0.1671, 0.6415, 0.8273], ["O", 0.2619, 0.9616, 0.9488], ["O", 0.5025, 0.9977, 0.4703], ["N", 0.132, 0.0419, 0.5515], ["N", 0.6487, 0.6552, 0.9705], ["N", 0.9941, 0.4443, 0.5], ["N", 0.0408, 0.0074, 0.7968], ["Si", 0.6028, 0.4171, 0.7843], ["Si", 0.2441, 0.8912, 0.7147], ["N", 0.0155, 0.23, 0.904], ["Si", 0.5582, 0.9063, 0.8718], ["Si", 0.7893, 0.1104, 0.4989], ["N", 0.8448, 0.1567, 0.8288], ["N", 0.3946, 0.3727, 0.4617], ["Si", 0.395, 0.3099, 0.5814], ["N", 0.163, 0.8138, 0.7482], ["Si", 0.7329, 0.993, 0.5742], ["Si", 0.9403, 0.8509, 0.9066], ["N", 0.1856, 0.1639, 0.4755], ["N", 0.0161, 0.8242, 0.8592], ["N", 0.9287, 0.0421, 0.4927], ["N", 0.8884, 0.3846, 0.6951], ["Si", 0.941, 0.9071, 0.6246], ["N", 0.4031, 0.3732, 0.9685], ["Si", 0.1429, 0.7169, 0.9277], ["O", 0.5935, 0.7952, 0.9029], ["N", 0.8891, 0.6182, 0.8391], ["Si", 0.044, 0.0793, 0.9139], ["N", 0.4739, 0.4134, 0.5496], ["N", 0.494, 0.832, 0.5313], ["N", 0.1017, 0.6495, 0.4705], ["N", 0.4158, 0.9659, 0.8869], ["N", 0.5716, 0.0499, 0.6586], ["Si", 0.243, 0.2531, 0.8019], ["N", 0.6339, 0.7787, 0.4749], ["N", 0.9891, 0.7553, 0.6136], ["N", 0.3099, 0.1485, 0.672], ["N", 0.4826, 0.2001, 0.6059], ["O", 0.6196, 0.9643, 0.7413], ["Si", 0.8899, 0.2994, 0.9238], ["N", 0.1281, 0.6171, 0.971], ["O", 0.7126, 0.1454, 0.4585], ["N", 0.5197, 0.7307, 0.7495], ["N", 0.0655, 0.6172, 0.8971], ["O", 0.747, 0.7505, 0.7316], ["O", 0.0952, 0.6105, 0.5545], ["Si", 0.5419, 0.7803, 0.5783], ["Si", 0.208, 0.1502, 0.5244], ["Si", 0.3461, 0.5017, 0.6517], ["N", 0.4887, 0.4074, 0.7481], ["O", 0.4667, 0.5852, 0.4884], ["N", 0.2897, 0.4163, 0.6955], ["Si", 0.5477, 0.6976, 0.5086], ["O", 0.7284, 0.456, 0.5277], ["N", 0.2929, 0.2264, 0.7526], ["Si", 0.2763, 0.7454, 0.8468], ["Si", 0.61, 0.4743, 0.6538], ["O", 0.3935, 0.3947, 0.8757], ["Si", 0.3543, 0.8743, 0.9263], ["N", 0.4838, 0.549, 0.6555], ["N", 0.1019, 0.2513, 0.6643], ["Si", 0.8421, 0.5297, 0.7084], ["O", 0.9364, 0.2196, 0.7564], ["N", 0.273, 0.7584, 0.901], ["N", 0.5945, 0.3097, 0.8255], ["N", 0.2737, 0.4146, 0.7922], ["O", 0.9272, 0.8331, 0.4484], ["O", 0.2999, 0.2301, 0.552], ["Si", 0.6593, 0.902, 0.65], ["O", 0.5609, 0.8248, 0.8274], ["N", 0.0388, 0.4968, 0.6383], ["O", 0.1015, 0.2327, 0.8128], ["N", 0.647, 0.883, 0.5979], ["O", 0.9311, 0.8886, 0.7337], ["Si", 0.0536, 0.5121, 0.9343], ["N", 0.8068, 0.4179, 0.8371], ["N", 0.5755, 0.8124, 0.681], ["N", 0.6134, 0.1371, 0.9697], ["N", 0.7232, 0.1358, 0.5998], ["Si", 0.4662, 0.2787, 0.8527], ["Si", 0.9786, 0.7433, 0.4858], ["Si", 0.6173, 0.4914, 0.5603], ["N", 0.6604, 0.0273, 0.8816], ["N", 0.043, 0.8274, 0.9446], ["Si", 0.582, 0.3083, 0.7193], ["N", 0.1421, 0.0201, 0.7149], ["O", 0.4354, 0.7694, 0.6113], ["N", 0.3817, 0.9617, 0.7276], ["Si", 0.109, 0.9373, 0.8388], ["N", 0.2088, 0.8167, 0.5883], ["N", 0.8259, 0.2398, 0.5288], ["O", 0.7123, 0.5804, 0.8951]]}, "definitions": "The barrier for holes is the channel's valence edge less the insulator's, and that for electrons is the insulator's conduction edge less the channel's. By our own rule, the glass's valence edge passes over one filled level for every 20 anions, which in oxides usually puts it 0.2 to 0.7 eV under the highest, and with nitrogen can put it further. Its conduction edge passes over up to as many empty levels that are spread over fewer than ten atoms.", "run_times": ["r²SCAN and HSE06 on the channel's crystal in our DFT code (8 atoms): 49 s on 16 vCPUs (AMD EPYC).", "melt, quench and vibrations of the glass with PET-MAD, 6 runs (129 atoms): 2,822 to 3,154 s each on 4 vCPUs (AMD EPYC).", "r²SCAN relaxation of the glass in our DFT code, 5 runs (129 atoms): 83 to 142 s each on 16 vCPUs (AMD EPYC, Intel Xeon).", "levels of the glass in our DFT code, once with HSE06 and twice with dielectric-dependent PBE0, 5 runs (129 atoms): 141 to 441 s each on 16 vCPUs (AMD EPYC, Intel Xeon).", "r²SCAN relaxation of the glass in our DFT code, with no result: 363 s on 16 vCPUs (Intel Xeon).", "melt and quench of the insulator on the channel with PET-MAD, 10 runs (253 atoms): 692 to 1,811 s each on 16 vCPUs (AMD EPYC, Intel Xeon).", "r²SCAN relaxation of the stack in our DFT code, 10 runs (253 atoms): 152 to 381 s each on 16 vCPUs (AMD EPYC, Intel Xeon)."]}